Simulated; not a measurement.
{"formula": "La4OsRhCl2", "space_group": "P2/m", "property": "orbital make-up of the electronic states", "method": {"name": "r²SCAN+rVV10, with Löwdin's projections of the states", "program": "our DFT code", "known_error": "In our tests on 61 crystals, our DFT code and VASP agreed within 0.05 eV on a centre and 1 point on a share nine times in ten, but another choice of orbitals often changes a share by 10 to 60% of itself, and typically moves a centre by 0.1 eV, or by 0.3 for an early metal's d and 0.7 for a metal's p."}, "notes": ["Our DFT code projects the states on free atoms' orbitals, made orthogonal by Löwdin's method, and our own script averages over energy, so counts and shares are approximate.", "A shell's centre is the mean energy of the middle 80% of its filled states, over all its element's atoms, and its marks are the means around their 10% and 90% points. Its count includes its share of the bonds, so a formally empty shell has one too.", "Energies are from the Fermi level, and states are counted down to −12 eV, or −17 for La 5d and Cl 3p. A shell may have gaps between its marks, so its centre is a mean and needn't be a level. Weight in a distant band can pull a mark far out, and the centre too.", "Densities of states are of both spins, and are converged to about 5%, except beside narrow peaks and in dips. Those at the Fermi level are averaged over about 0.1 eV, so beside a steep edge they take in its tail.", "The rest of the states lies in shells that aren't named, such as most elements' outer s, or in no orbital, as between the atoms. Most metals' empty p shells aren't projected on, so their neighbours' counts and shares take in part of that weight.", "The d shell of La is wide enough to take in part of the neighbours' states, so its weight in the filled states and at the Fermi level can be too high.", "The f shell of La is empty in the free atom, so its count is mixed in from other states, and its weight in the filled states and at the Fermi level depends much on the projection.", "These states are calculated without spin–orbit coupling, which would split Os 5d."], "values": {"filled_shells": {"La 5d": {"electrons_per_atom": 2.0, "centre_eV": -2.1, "lower_mark_eV": -5.2, "upper_mark_eV": -0.3}, "La 4f": {"electrons_per_atom": 0.2, "centre_eV": -1.94, "lower_mark_eV": -3.6, "upper_mark_eV": -0.7}, "Os 5d": {"electrons_per_atom": 7.1, "centre_eV": -1.82, "lower_mark_eV": -2.8, "upper_mark_eV": -1.3}, "Rh 4d": {"electrons_per_atom": 8.3, "centre_eV": -2.53, "lower_mark_eV": -3.2, "upper_mark_eV": -1.8}, "Cl 3p": {"electrons_per_atom": 5.4, "centre_eV": -6.05, "lower_mark_eV": -6.4, "upper_mark_eV": -5.5}}, "states_at_the_fermi_level_per_eV_per_atom": 0.4, "mean_states_per_eV_per_atom_in_ranges_from_the_fermi_level": {"−1.5 to 0 eV": 0.43, "−0.3 to 0 eV": 0.5, "0 to 0.3 eV": 0.32, "0 to 1.5 eV": 0.67}, "shares_at_the_fermi_level_percent": {"La 5d": 68, "La 4f": 5, "Os 5d": 2, "Cl 3p": 2, "Rh 4d": 2, "the rest": 20}, "states_at_the_fermi_level_per_eV_per_atom_of_its_element": {"La 5d": 0.54, "La 4f": 0.039, "Os 5d": 0.079, "Rh 4d": 0.058, "Cl 3p": 0.038}}, "structure": {"cell": {"a": 7.117, "b": 4.123, "c": 7.899, "beta": 107.45}, "sites": [["La", "2m", 0.2588, 0, 0.7941], ["La", "2n", 0.2317, 0.5, 0.209], ["Os", "1a", 0, 0, 0], ["Rh", "1e", 0.5, 0.5, 0], ["Cl", "1f", 0, 0.5, 0.5], ["Cl", "1g", 0.5, 0, 0.5]], "relaxed_in": "r²SCAN+rVV10", "starting_structure": "a calculated one from the Alexandria database"}, "ground_state": {"method": "r²SCAN+rVV10", "program": "our DFT code", "energy_above_hull_meV_per_atom": 0, "magnetic_order": "none"}, "notes_on_the_results": {"notes": ["Within 1.5 eV of the Fermi level the density of states, per eV and atom and averaged over about 0.1 eV, is highest (1.81) at the lower end of that range. Within 1.5 eV of the Fermi level it is lowest (0.10) at −0.95 eV."]}, "run_times": {"this_property": ["Our DFT code, r²SCAN+rVV10 single point with density of states (8 atoms, 270 k-points, 1,440-point k-mesh for the density of states): 53 s on 16 vCPUs (Intel Xeon)."]}}